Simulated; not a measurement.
{"step": "Mo((CH3)3CN)2(NH3)* → Mo((CH3)3CN)2(NH2)* + H*", "face": "β-Mo₂N(001)", "about": "Part of a network of reactions for the thermal atomic layer deposition of Mo2N on itself. The slab was cut from the crystal at rev-vdW-DF2's lattice (a = 4.244, c = 7.987 Å), and is 10.3 Å thick, with its lowest 67% of atoms held and Mo and N outermost. In rev-vdW-DF2 it had the lowest surface energy of 12 endings with the film's own formula, of 8 low-index faces that aren't polar, each in its smallest cell. In rev-vdW-DF2's tests of this slab with Cl, CO and an adatom, a finer k-mesh than the energies' moved an energy of adsorption by up to 0.03 eV (1.3%), a wider cell (where the site was the same) by 0.01 eV (0.4%), and more held layers by 0.01 eV (0.6%), where the percentages are of those energies' mean size. In rev-vdW-DF2 3.5% of the bulk crystal's phonon modes are imaginary, down to 125i cm⁻¹, so it may distort, though this slab didn't. By that functional's static energies this ending would take up more N wherever the film is stable, so a lone fragment here binds to a face that would probably be partly covered. Vibrations are taken on a rigid slab, so by the reduced mass the stretch of a bond to one of its N, other than H's, can be a quarter or more too low. The film is taken to be this form of the crystal, though it may grow in another, or be amorphous.", "method": "Plane-wave PAW DFT in our DFT code. rev-vdW-DF2 made the structures and vibrations, from starts that learned potentials proposed, and r²SCAN+rVV10, optB88-vdW and RPBE are single points on those structures. optB88-vdW is close kin to rev-vdW-DF2, so their agreement shows little, and RPBE has no dispersion, so it binds large fragments too weakly. A star marks what is adsorbed. Each fragment is alone in its cell on a clean face, where a film that grows is crowded and rough. Energies are electronic, with no zero-point energy unless they say so. The slab is Mo108N54, with its lowest 108 atoms held, in a cell of 1.62 nm² by 27.5 Å, with a dipole correction. Its k-mesh is 2×2 shifted for structures and 2×2 shifted for energies, which are extrapolated from a Gaussian smearing of 0.2 eV. Each energy had a search for lower electronic states. rev-vdW-DF2's also tested for a magnet, and the other methods have spin only where it found one. Wavenumbers are with the slab held still, so by the reduced mass the stretch of a bond to one of its atoms is too low, by up to about half where that atom is much the lighter. Reactants and products are each at their lowest found, and apart, from runs that aren't among those timed here. Atoms count as bonded within 1.22 times the sum of their covalent radii plus 0.1 Å, and hollows of different stacking aren't told apart.", "search": "The learned potential PET-MAD began 18 scans and 40 guesses with the bonds half made, and refined the lowest, which it also tried at 24 other places. Another learned potential climbed from 32 copies of the lowest tops. DFT tried 4 of the lowest paths, and a lower one may exist. Moves between sites and conformers are taken to be faster than the step. One calculator jumped between all these structures, which is the likely cause of any warning on its trajectory's energy.", "known_errors": ["Against 15 barriers of small molecules on Ru, Rh, Ir and NiAl, derived from measurements (three are those of functionals that match molecular beams, one of them RPBE), the mean absolute error was 0.41 eV (46% of the mean size) in rev-vdW-DF2, 0.50 (55%) in r²SCAN+rVV10, 0.35 (39%) in optB88-vdW and 0.16 (18%) in RPBE. On average rev-vdW-DF2 put the 7 from the gas 0.56 eV (77%) too low, the 5 splittings on the surface 0.29 eV (31%) too low and the 3 recombinations 0.28 eV (22%) too high. In rev-vdW-DF2, 29 differences between them of over 0.2 eV (0.87 on average) were 58% off, and 86% had the right sign. So rev-vdW-DF2 missed our pass mark (0.2 eV and 25%, with differences under 50% off and 85% right in sign). RPBE met it. Trends between faces are barely tested. No measured case had a halogen, a precursor or a large ligand, or was on Mo or a silicide.", "In all 26 whole reactions that were checked against tabulated enthalpies (of metal halides, carbonyls and RuO₄), all four methods put the way from the gaseous precursor to the film too far uphill, by a mean 1.6 to 1.9 eV a molecule (47% to 57% of the mean size). Their spread doesn't show this error, and how it's shared among the steps is unknown.", "A random 162 steps were searched again on PET-MAD alone, about three times as hard and from another seed. In rev-vdW-DF2 its top was over 0.1 eV lower (about 14% of a typical barrier) in 24, and that much higher in 11. Only 10 of the lower ones were converged saddles that lead to the products, and those were at most 0.5 eV lower.", "As a test of the program alone, VASP made r²SCAN+rVV10 single points on the same structures for 1099 steps of smaller fragments without spin. Its barriers differed from our DFT code's by a mean 0.004 eV (0.6% of their mean size), and by at most 0.03."], "outcome": "The top is a saddle that was converged on DFT's forces, with a negative curvature along its mode. DFT relaxations from its two sides gave the structures before and after it. Those could stop at 0.05 eV/Å, so either may be a shelf and no true minimum.", "top_above_the_reactants_eV": {"rev-vdW-DF2": 0.89, "r²SCAN+rVV10": 0.95, "optB88-vdW": 0.98, "RPBE": 1.26, "range": "0.37 eV, 36% of their mean size (0.09 eV without RPBE)"}, "reaction_energy_eV": {"rev-vdW-DF2": -0.82, "r²SCAN+rVV10": -0.86, "optB88-vdW": -0.73, "RPBE": -0.44, "range": "0.42 eV, 59% of their mean size (0.13 eV without RPBE)", "signs": "agree"}, "rates": {"about": "By transition-state theory, at kT/h over the highest in free energy of the top and the two sides, with no tunnelling, diffusion or count of equivalent paths. Where two fragments meet, a constant is per site, and is to be multiplied by both coverages. The adsorbate's atoms vibrate harmonically on a rigid slab, with imaginary modes and those under 50 cm⁻¹ raised to that, which understates the entropy of what is loosely bound.", "°C": [200, 300, 400], "forward": {"rev-vdW-DF2_zero_point_change_to_the_top_eV": -0.16, "rev-vdW-DF2_prefactor_over_the_top_at_300_°C_per_s": "5.9e+11", "log10_rate_constant_per_s": {"rev-vdW-DF2": [3.9, 5.3, 6.3], "r²SCAN+rVV10": [3.3, 4.8, 5.8], "optB88-vdW": [3.0, 4.5, 5.6], "RPBE": [0.0, 2.1, 3.5], "range": [3.9, 3.2, 2.8], "range_without_RPBE": [0.9, 0.8, 0.7]}}, "backward": {"rev-vdW-DF2_zero_point_change_to_the_top_eV": 0.01, "rev-vdW-DF2_prefactor_over_the_top_at_300_°C_per_s": "1.6e+13", "log10_rate_constant_per_s": {"rev-vdW-DF2": [-5.2, -2.0, 0.3], "r²SCAN+rVV10": [-6.2, -2.8, -0.4], "optB88-vdW": [-5.2, -2.0, 0.3], "RPBE": [-5.0, -1.8, 0.5], "range": [1.2, 1.0, 0.9], "range_without_RPBE": [1.0, 0.8, 0.7]}}}, "in_rev-vdW-DF2": {"apart": {"Mo((CH3)3CN)2(NH3)*": "Mo to 4 Mo; N to 1 Mo (×2)", "Mo((CH3)3CN)2(NH2)*": "Mo to 4 Mo; N to 1 Mo (×3)", "H*": "H to 4 Mo"}, "along_the_path": {"before": {"eV_against_the_top_on_the_structures_mesh": -0.44, "parting_N30–H33_Å": 1.03, "bonded": "Mo to 4 Mo; N to 1 Mo (×2)"}, "top": {"eV_against_the_top_on_the_structures_mesh": 0.0, "parting_N30–H33_Å": 1.34, "bonded": "Mo to 4 Mo; N to 1 Mo (×3); H to 1 Mo"}, "after": {"eV_against_the_top_on_the_structures_mesh": -1.6, "parting_N30–H33_Å": 3.08, "bonded": "Mo to 4 Mo; N to 1 Mo (×3); H to 4 Mo"}}, "at_the_top": {"bonds_to_the_slab_Å": {"Mo1–Mo(s)": [2.72, 2.73, 2.95, 3.04], "N15–Mo(s)": [2.06], "N29–Mo(s)": [2.03], "N30–Mo(s)": [2.39], "H33–Mo(s)": [1.9]}, "own_bonds_Å": {"C2–C6": 1.54, "C6–C7": 1.54, "C6–C11": 1.54, "Mo1–N15": 1.91, "C6–N15": 1.47, "C16–C20": 1.54, "C20–C21": 1.54, "C20–C25": 1.54, "Mo1–N29": 1.9, "C20–N29": 1.47, "Mo1–N30": 2.21, "N30–H33": 1.34}, "bader_charge_e": -0.84, "bader_charges_e": {"Mo1": 1.15, "C2": 0.02, "C6": 0.38, "C7": 0.01, "C11": -0.01, "N15": -1.15, "C16": -0.01, "C20": 0.37, "C21": 0.01, "C25": 0.01, "N29": -1.09, "N30": -1.11}, "work_function_eV": {"clean": 4.16, "with_it": 3.21}, "d_band_centre_of_the_bonded_atoms_when_clean_eV": -0.31, "largest_move_of_a_slab_atom_Å": 0.16, "wavenumbers_cm-1": "1134i 57 64 74 85 101 106 121 127 137 183 186 202 212 229 233 242 260 267 282 300 305 319 346 357 365 395 402 404 446 480 495 505 511 599 607 638 771 775 872 873 886 894 906 921 927 968 972 981 999 1007 1009 1123 1142 1153 1182 1186 1191 1193 1278 1286 1307 1329 1346 1354 1401 1403 1418 1421 1425 1428 1432 1434 1438 1441 1448 1463 1464 1503 2716 2761 2812 2900 2933 2934 2959 2961 2964 2974 2995 2999 3004 3007 3009 3014 3017 3025 3287 3382", "structure_Å": "Mo1 0.00 0.00 1.75; C2 -0.42 3.66 3.34; H3 -1.26 3.05 3.73; H4 -0.16 4.41 4.11; H5 -0.77 4.20 2.44; C6 0.79 2.78 2.99; C7 1.27 2.00 4.22; H8 1.54 2.68 5.04; H9 0.49 1.32 4.59; H10 2.15 1.40 3.96; C11 1.95 3.69 2.54; H12 2.81 3.10 2.21; H13 2.27 4.36 3.35; H14 1.57 4.37 1.73; N15 0.42 1.85 1.92; C16 -3.71 1.27 2.66; H17 -4.39 1.12 1.79; H18 -3.05 2.14 2.50; H19 -4.37 1.49 3.52; C20 -2.89 -0.01 2.88; C21 -3.81 -1.24 2.86; H22 -4.41 -1.24 1.92; H23 -4.54 -1.21 3.69; H24 -3.23 -2.17 2.92; C25 -2.19 0.06 4.24; H26 -1.57 -0.84 4.41; H27 -2.92 0.11 5.06; H28 -1.55 0.95 4.31; N29 -1.89 -0.17 1.81; N30 0.53 -2.11 2.16; H31 1.51 -2.20 2.46; H32 -0.07 -2.49 2.91; H33 0.50 -3.20 1.39; Mo(s) 2.25 -0.09 -0.30; Mo(s) -1.90 -0.10 -0.22; Mo(s) 0.24 -2.19 -0.20; Mo(s) 0.24 1.96 -0.12"}}, "notes": ["Whatever has over nine atoms other than H is in a wider cell than the rest. Each energy is taken against its own cell's clean slab."], "doubts": ["Some of these results are doubtful; see the notes after them."], "notes_on_the_results": {"doubts": ["Mo((CH3)3CN)2(NH3)* had the program's warning on its electronic state: density in vacuum.", "Mo((CH3)3CN)2(NH2)* had the program's warning on its electronic state: density in vacuum.", "The top had the program's warning on its electronic state: density in vacuum."]}, "run_times": ["a search for a fragment's poses with the learned potential PET-MAD (195 atoms): 1,600 s on 16 vCPUs (AMD EPYC).", "a search for a step's saddles with the learned potential PET-MAD (195 atoms): 6,457 s on 16 vCPUs (Intel Xeon).", "rev-vdW-DF2 search for a saddle and its ends in our DFT code, with the learned potential PET-MAD choosing the steps, 2 runs (195 atoms): 2,969 to 3,252 s each on 16 vCPUs (AMD EPYC, Intel Xeon).", "rev-vdW-DF2 relaxation of a slab in our DFT code (162 atoms): 446 s on 16 vCPUs (Intel Xeon).", "rev-vdW-DF2 single point on a slab in our DFT code, with a search for lower electronic states, 3 runs (162 to 195 atoms): 73 to 1,771 s each on 16 vCPUs (AMD EPYC, Intel Xeon).", "r²SCAN+rVV10 single point on a slab in our DFT code, with a search for lower electronic states, 2 runs (162 to 195 atoms): 229 to 257 s each on 16 vCPUs (AMD EPYC).", "optB88-vdW single point on a slab in our DFT code, with a search for lower electronic states, 2 runs (162 to 195 atoms): 88 to 148 s each on 16 vCPUs (Intel Xeon).", "RPBE single point on a slab in our DFT code, with a search for lower electronic states, 2 runs (162 to 195 atoms): 68 to 124 s each on 16 vCPUs (AMD EPYC).", "searches for saddles and their ends with a learned potential, and not DFT (195 atoms): 18 s on one shared H100.", "rev-vdW-DF2 force constants of an adsorbate by finite differences in our DFT code, 6 runs (195 atoms): 1,558 to 3,698 s each on 16 vCPUs (AMD EPYC, Intel Xeon)."]}